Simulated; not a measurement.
{"formula": "Ru2TiSi", "space_group": "P4/mmm", "property": "Bader charges", "method": {"name": "r²SCAN, with Bader's analysis of the density", "program": "our DFT code", "known_error": "In our tests on over 100 crystals, our DFT code's and VASP's mean charges of an element differed by 0.01 e in the median, and by about 0.3 e at most, in perchlorates, where our DFT code's match a calculation with all the electrons."}, "notes": ["A Bader charge is not an oxidation state: in a salt it's usually smaller, and in an alloy it also counts how the atoms share the space.", "Our own script averages the atoms' charges, and gives any maximum of the density on a bond between two like atoms of a non-metal or metalloid to those atoms.", "Electrons between the atoms, as in an electride, count as an atom's unless the density has a maximum there."], "values": {"mean_charges_e": {"Ru": -0.91, "Ti": 1.48, "Si": 0.35}, "mean_basin_volumes_Å3": {"Ru": 16.5, "Ti": 8.4, "Si": 11.6}}, "structure": {"cell": {"a": 4.179, "c": 3.032}, "sites": [["Ru", "2e", 0, 0.5, 0.5], ["Ti", "1a", 0, 0, 0], ["Si", "1c", 0.5, 0.5, 0]], "relaxed_in": "r²SCAN", "starting_structure": "a calculated one from the Open Quantum Materials Database"}, "ground_state": {"method": "r²SCAN", "program": "our DFT code", "energy_above_hull_meV_per_atom": 79, "magnetic_order": "none"}, "notes_on_the_results": {"notes": ["The remaining notes are on the crystal's structure and ground state.", "The crystal lies 79 meV per atom above another structure of this formula, one from the Materials Project in space group Fm-3m."]}, "run_times": {"this_property": ["Our DFT code, r²SCAN single point with Bader charges (4 atoms, 3,872 k-points): 17 s on 4 vCPUs (AMD EPYC)."]}}